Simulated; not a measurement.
{"formula": "GdLuHg2", "space_group": "P4/mmm", "property": "magnetic ground state among collinear orders", "method": {"name": "r²SCAN", "program": "dft", "known_error": "On compounds whose moments are Gd's in our tests, it told rightly whether a magnet has a net moment or is an antiferromagnet in 74 of 88, and gave a net moment to 14 of the 68 antiferromagnets. Its competing phases and elements may have used any of our builds. Put on one zero, their energies agreed within 0.13 meV per atom in nine of ten, but about one magnetic run in fifty ended in another state."}, "notes": ["The moments are spins alone, and a site's is that within a sphere whose radius is about 0.4 of its atom's shortest bond.", "The values with spin–orbit coupling rest on a further run, with no atom moved and the spins started along c. All the others leave it out.", "r²SCAN can choose the wrong magnetic order in a metal."], "caution": "Some of these results are doubtful; see the notes after them.", "values": {"magnetic_order": "antiferromagnetic", "kind_of_order_is_decided_in_this_method": true, "net_moment_μB_per_formula_unit": 0.0, "site_moments_μB": {"Gd": [7.38, -7.38]}, "with_spin_orbit": {"sizes_of_spin_moments_μB": {"Gd": 7.33}}, "without_it_on_the_same_k_points": {"sizes_of_spin_moments_μB": {"Gd": 7.38}}, "list_of_orders": [{"order": "the ground state's order (spins opposed in none of the Gd–Gd pairs at 3.64 Å and all at 7.50 Å)", "energy_meV_per_magnetic_atom": -10.4}, {"order": "spins opposed in none of the Gd–Gd pairs at 3.64 Å and half at 7.50 Å", "energy_meV_per_magnetic_atom": -7.6}, {"order": "parallel spins", "energy_meV_per_magnetic_atom": 0}, {"order": "spins opposed in half of the Gd–Gd pairs at 3.64 Å and all at 7.50 Å", "energy_meV_per_magnetic_atom": 19.8}, {"order": "spins opposed in all of the Gd–Gd pairs at 3.64 Å and none at 7.50 Å", "energy_meV_per_magnetic_atom": 89}]}, "structure": {"cell": {"a": 3.63, "c": 7.531}, "sites": [["Gd", "1a", 0, 0, 0], ["Lu", "1b", 0, 0, 0.5], ["Hg", "2h", 0.5, 0.5, 0.2698]], "relaxed_in": "r²SCAN", "starting_structure": "a calculated one from the Alexandria database"}, "ground_state": {"method": "r²SCAN", "program": "dft", "energy_above_hull_meV_per_atom": 0}, "notes_on_the_results": {"notes": ["By their coarse meshes of k-points, the list's energies can be several meV off.", "Learned potentials relaxed some other structures of this formula and put them higher, and DFT didn't calculate them, so one may still be lower.", "Spins are parallel out to 7.26 Å, and opposed in all of the Gd–Gd pairs at 7.53 Å and in none at 8.12 Å. The spins form alternating (001) layers, 7.5 Å apart.", "This is the lowest state found from seven collinear starts. The list's distances and energies, per Gd, are from rougher runs with fewer k-points, on the structure relaxed from parallel spins. With the two compared states relaxed and with the full k-points, this state lies 10.5 meV per Gd below parallel spins. The list leaves out further states, from +27 up."]}}